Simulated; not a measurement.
{"formula": "Zr4NiPt", "space_group": "I422", "property": "optical response and colour of a metal", "method": {"name": "r²SCAN", "program": "dft", "known_error": "In our tests on 21 metals, its reflectance near 633 nm missed the measured one by 4 percentage points in the median, but by 19 to 28 in copper, TiN and AuAl₂, and in an earlier test by 38 in VN."}, "notes": ["The spectrum is that of independent particles, without local fields or spin–orbit coupling. The free electrons' damping isn't calculated, but taken as 0.1 eV. The transitions between bands are smeared by 0.1 eV, and their lifetimes, which would smooth peaks and dips, are left out.", "A reflectance is a flat surface's at normal incidence, and the colour is that of its mirror reflection in daylight. They and ε are means over polarisations. The film is free-standing and has that mean ε, and the sunlight is AM1.5G. The sphere is far smaller than the wavelength, and a value for a range is a mean over photon energy.", "The lowest plasmon is taken as the first energy at which ε₁ rises through zero with an ε₂ under 2, or under 5 if that zero is sharp. The strongest peak of energy loss can lie far higher. Over 8 eV ε₁ often grazes zero, so the plasmon can be many eV wide, and another zero could have counted. Its energy hasn't been tested against measurement."], "values": {"unscreened_plasma_energy_of_free_electrons_eV": 2.74, "least_unscreened_plasma_energy_over_polarisations_eV": 2.68, "polarisation_of_plasmon_and_onset": "none, as they are those of the mean ε", "lowest_plasmon_eV": 16.25, "interband_onset_eV": null, "reflectance_percent": {"450 nm": 55, "550 nm": 59, "633 nm": 62, "650 nm": 63}, "permittivity_at_633_nm": {"ε1": -7.3, "ε2": 23}, "interband_ε2": {"0.5 eV": 127, "0.75 eV": 82, "1 eV": 50, "1.25 eV": 40, "1.5 eV": 29, "2 eV": 22, "3 eV": 15, "5 eV": 11}, "plasmonic_quality_−ε1/ε2_at_633_nm": 0.32, "colour_CIELAB": {"L*": 82, "a*": 0, "b*": 4, "C*": 4}, "sunlight_absorbed_by_an_opaque_piece_percent": 35, "daylight_through_a_10_nm_film_percent": 22, "width_of_hyperbolic_range_eV": 0.0, "absorption_of_a_small_sphere_in_water_um2_per_um3": {"400 to 700 nm": 15, "700 to 1350 nm": 4.0}, "mean_interband_ε2_from_800_to_2500_nm": 61}, "structure": {"cell": {"a": 6.603, "c": 5.325}, "sites": [["Zr", "8j", 0.3386, 0.8386, 0.25], ["Ni", "2a", 0, 0, 0], ["Pt", "2b", 0, 0, 0.5]], "relaxed_in": "r²SCAN", "starting_structure": "a calculated one from the Alexandria database"}, "ground_state": {"method": "r²SCAN", "program": "dft", "energy_above_hull_meV_per_atom": 3, "magnetic_order": "none"}, "notes_on_the_results": {"notes": ["The free electrons' plasma energy is 2.74 eV (2.7 across c and 2.8 along c). The mean ε₁ first rises through zero at 8.79 eV, but with an ε₂ of 3.3 that is too damped to count as a plasmon. With such a loss a zero counts only if its width is under a fifth of its energy, and this one's width is 7.14 eV. The lowest zero that is sharp, or has little loss, is the plasmon at 16.25 eV.", "Up to 8 eV, the mean ε₂ of the transitions between bands has a local peak of 11 at 5.0 eV. It is already over 1 at 0.3 eV, the lowest energy that is looked at, so no onset is given. A clear window, in which it stays under 1 just above the plasmon, is looked for only where the plasmon lies under 5 eV.", "At 633 nm, depending on the polarisation, it reflects 60% across c and 66% along c, a contrast of 5 points by the unrounded values.", "The absorption of a small sphere of it in water has no strong, clear peak between 0.5 and 5 eV, but rises to 48 μm² per μm³ by 5 eV. The sphere's plasmon needs ε₁ near −3.5 and a small ε₂.", "From 0.35 eV to 0.60 eV, ε₁ is negative for one polarisation and positive for another, and that is the widest of several such stretches. But to count as hyperbolic it has to be larger in size than ε₂ in both, and no such range is 0.05 eV wide. Within that stretch it comes nearest at 0.48 eV, where ε is −34 + 146i across c and 20 + 117i along c."]}, "run_times": {"this_property": ["r²SCAN single point with independent-particle optics (6 atoms, 8×8×8 k-mesh, 65 empty bands): 7.9 min on 4 vCPUs (AMD EPYC)."]}}